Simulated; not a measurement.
{"formula": "Sc2MoPt9", "space_group": "P4/mmm", "property": "orbital make-up of the electronic states", "method": {"name": "r²SCAN, with Löwdin's projections of the states", "program": "our DFT code", "known_error": "In our tests on 61 crystals, our DFT code and VASP agreed within 0.05 eV on a centre and 1 point on a share nine times in ten, but another choice of orbitals often changes a share by 10 to 60% of itself, and typically moves a centre by 0.1 eV, or by 0.3 for an early metal's d and 0.7 for a metal's p."}, "notes": ["Our DFT code projects the states on free atoms' orbitals, made orthogonal by Löwdin's method, and our own script averages over energy, so counts and shares are approximate.", "A shell's centre is the mean energy of the middle 80% of its filled states, over all its element's atoms, and its marks are the means around their 10% and 90% points. Its count includes its share of the bonds, so a formally empty shell has one too.", "Energies are from the Fermi level, and states are counted down to −12 eV, or −17 for Sc 3d and Mo 4d. A shell may have gaps between its marks, so its centre is a mean and needn't be a level. Weight in a distant band can pull a mark far out, and the centre too.", "Densities of states are of both spins, and are converged to about 5%, except beside narrow peaks and in dips. Those at the Fermi level are averaged over about 0.1 eV, so beside a steep edge they take in its tail.", "The rest of the states lies in shells that aren't named, such as most elements' outer s, or in no orbital, as between the atoms. Most metals' empty p shells aren't projected on, so their neighbours' counts and shares take in part of that weight.", "The d shell of Sc is wide enough to take in part of the neighbours' states, so its weight in the filled states and at the Fermi level can be too high.", "These states are calculated without spin–orbit coupling, which would split Pt 5d.", "The remaining notes are on the crystal's structure and ground state.", "r²SCAN can give a metal moments that are too large, or that the real one lacks, and can choose the wrong order."], "caution": "The crystal's structure or ground state is in some doubt; see the notes after the results.", "structure": {"cell": {"a": 3.96, "c": 11.954}, "sites": [["Sc", "2g", 0, 0, 0.3368], ["Mo", "1a", 0, 0, 0], ["Pt", "1c", 0.5, 0.5, 0], ["Pt", "2e", 0, 0.5, 0.5], ["Pt", "2h", 0.5, 0.5, 0.3306], ["Pt", "4i", 0, 0.5, 0.1603]], "relaxed_in": "r²SCAN", "starting_structure": "a calculated one from the Alexandria database"}, "values": {"filled_shells": {"Sc 3d": {"electrons_per_atom": 1.8, "centre_eV": -3.4, "lower_mark_eV": -6.1, "upper_mark_eV": -1.1}, "Mo 4d": {"electrons_per_atom": 5.1, "centre_eV": -3.62, "lower_mark_eV": -6.7, "upper_mark_eV": -0.6}, "Pt 5d": {"electrons_per_atom": 8.9, "centre_eV": -3.73, "lower_mark_eV": -6.1, "upper_mark_eV": -1.3}}, "states_at_the_fermi_level_per_eV_per_atom": 0.4, "mean_states_per_eV_per_atom_in_ranges_from_the_fermi_level": {"−1.5 to 0 eV": 0.69, "−0.3 to 0 eV": 0.53, "0 to 0.3 eV": 0.4, "0 to 1.5 eV": 0.56}, "shares_at_the_fermi_level_percent": {"Pt 5d": 70, "Mo 4d": 21, "Sc 3d": 3, "the rest": 6}, "states_at_the_fermi_level_per_eV_per_atom_of_its_element": {"Sc 3d": 0.065, "Mo 4d": 1.0, "Pt 5d": 0.37}}, "ground_state": {"method": "r²SCAN", "program": "our DFT code", "energy_above_hull_meV_per_atom": 27, "magnetic_order": "antiferromagnetic", "kind_of_order_is_decided_in_this_method": false}, "notes_on_the_results": {"notes": ["Within 1.5 eV of the Fermi level the density of states, per eV and atom and averaged over about 0.1 eV, is highest (0.93) at −1.25 eV. Within 1.5 eV of the Fermi level it is lowest (0.29) at +1.40 eV.", "The remaining notes are on the crystal's structure and ground state.", "The magnetic order is undecided, since the lowest states are too close to rank with confidence."]}, "run_times": {"this_property": ["Our DFT code, r²SCAN single point with density of states (24 atoms, 243 k-points, 867-point k-mesh for the density of states, spin-polarised): 88 s on 16 vCPUs (AMD EPYC)."]}}